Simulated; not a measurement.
{"formula": "MoO2", "space_group": "P4_2/mnm", "property": "core-level shift in X-ray photoemission", "of": {"line": "O 1s", "reference": "IrO₂, in space group 136"}, "method": {"name": "r²SCAN without a U or spin–orbit coupling, with a core electron lifted to the Fermi level on one atom in a supercell of 48 atoms, and the valence electrons relaxed (ΔSCF). Our own script subtracts the reference crystal's result", "program": "VASP 6.6.1", "known_error": "Our only tests on magnets were ten lines of Fe, Co, Ni, NiO, Co₃Sn₂S₂, CuBi₂O₄ and VN (to which r²SCAN gives moments), of which divalent Cu's lay 1.5 eV below the measured one, and the others from 0.7 below to 0.4 above, while in ionic oxides without moments most lines were about 1 eV too high."}, "notes": ["The spins were started in the crystal's ferromagnetic order, but without its U. The reference, IrO₂, is calculated with no moments allowed, so any shift includes what the moments themselves do.", "A positive shift is a higher binding energy than the reference's. The initial-state part is from the level's depth in the ground state, and the screening part is positive where the hole is screened less well than in the reference. Satellites, vibrations and surfaces are left out.", "The level's depth is from the crystal's own cell, and the screening part from two runs of the supercell with the same settings, with the hole and without. There the hole's atom is a species of its own, and the others may have softer PAW files.", "The reference was calculated at its measured structure.", "The remaining notes are on the crystal's structure and ground state.", "r²SCAN+U can choose the wrong magnetic order, or give one to a crystal that really has none."], "caution": "Some of these results are doubtful; see the notes after them.", "values": {"binding_energy_from_the_fermi_level_eV": 529.84, "binding_energy_shift_eV": -0.16, "initial_state_part_eV": -0.49, "screening_part_eV": 0.33, "counted_from": "the Fermi level", "reference_counted_from": "the Fermi level"}, "structure": {"cell": {"a": 4.654, "c": 3.202}, "sites": [["Mo", "2a", 0, 0, 0], ["O", "4f", 0.3034, 0.3034, 0]], "relaxed_in": "r²SCAN+U (U = 2.7 eV on Mo)", "starting_structure": "a calculated one from the Materials Project"}, "ground_state": {"method": "r²SCAN+U", "program": "our DFT code", "energy_above_hull_meV_per_atom": 0, "magnetic_order": "ferromagnetic"}, "notes_on_the_results": {"notes": ["A magnetic oxide or halide that has no gap here may be a false metal, whose orbitals can rearrange throughout the supercell once the hole lowers the symmetry, and so make the hole too cheap. A cell of 24 atoms gives the same cost within 0.1 eV, which shows no sign of such a rearrangement. It doesn't tell whether the real crystal has a gap.", "The remaining notes are on the crystal's structure and ground state.", "Learned potentials relaxed some other structures of this formula and put them higher, and DFT didn't calculate them, so one may still be lower.", "The crystal comes out as a metal with its U, which suits insulators: a U favours moments, and an order of charges or orbitals that would open a gap can be missed.", "A U works against bonds between atoms of Mo or W, and favours moments in their place: in our tests with r²SCAN, it removed the pairs of MoO₂'s measured structure, and took the real La₂Mo₂O₇ from 9 to 67 meV per atom above the hull. Here such atoms have moments and lie near enough to bond, so those moments, the structure and any gap may be false, and the crystal may seem more stable than it is."]}, "run_times": {"this_property": ["VASP, r²SCAN ground state with its core levels, 2 runs (6 atoms): 61 s (1,408 k-points) and 97 s (1,296 k-points, spin-polarised) on 16 vCPUs (AMD EPYC).", "VASP, r²SCAN ΔSCF core-level binding energy from a ground state and a core-hole run, 3 runs (75 k-points): from 3.4 min (24 atoms, spin-polarised) to 19 min (48 atoms, spin-polarised) on 16 vCPUs, summing to 37 min.", "Together these used 11 vCPU-hours.", "Its runs, timed or not, include those on its reference."]}}